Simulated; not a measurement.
{"formula": "Sr2ZrIrO6", "space_group": "P2_1/c", "property": "dielectric response", "method": {"name": "PBEsol+U (U = 2.5 eV on Ir) perturbation theory, at 0 K, in its magnetic order", "program": "dft", "known_error": "In our tests of PBEsol on magnetic insulators, nearly all with a U, the electronic permittivity was typically 17% above the measured one (17 crystals, whose mean errors ran from 5 to 40%), and the static one typically 15% off, mostly too high, and at worst by about 43% (19, many measured at room temperature), but no tested crystal had a moment on a 4d or 5d metal."}, "notes": ["HSE06, or a U, can also open a gap in a crystal that is really a metal, and an insulator's response then doesn't apply to it.", "The remaining notes are on the crystal's structure and ground state.", "Without a U, r²SCAN can turn an insulating oxide or halide with moments into a metal.", "The magnetic orders were compared without spin–orbit coupling, which is strong on Ir, and can change which is lowest.", "r²SCAN can give a metal moments that are too large, or that the real one lacks, and can choose the wrong order."], "caution": "Some of these results are doubtful; see the notes after them.", "structure": {"cell": {"a": 5.71, "b": 5.683, "c": 9.857, "beta": 125.31}, "sites": [["Sr", "4e", 0.2541, 0.0166, 0.751], ["Zr", "2a", 0, 0, 0], ["Ir", "2d", 0.5, 0, 0.5], ["O", "4e", 0.2026, 0.0052, 0.2547], ["O", "4e", 0.2588, 0.7226, 0.027], ["O", "4e", 0.3046, 0.2316, 0.0271]], "relaxed_in": "r²SCAN", "starting_structure": "a guess, made by putting other elements into another crystal's structure, and relaxing or resizing it with learned potentials"}, "values": {"static_permittivity": null, "electronic_permittivity": null, "ionic_permittivity": null, "refractive_index": null, "principal_refractive_indices": null, "birefringence": null, "reflectance_below_the_gap": null, "electronic_polarisability_Å3_per_formula_unit": null, "static_permittivity_tensor": null, "electronic_permittivity_tensor": null, "born_charges_e": null, "infrared_active_frequencies_cm-1": null, "permittivity_that_each_adds": null, "other_optical_frequencies_cm-1": null, "highest_polar_longitudinal_frequency_cm-1": null}, "ground_state": {"method": "r²SCAN", "program": "dft", "energy_above_hull_meV_per_atom": 0, "magnetic_order": "ferromagnetic"}, "notes_on_the_results": {"notes": ["In r²SCAN the gap is under 0.3 eV, so the crystal was relaxed again in PBEsol+U, with a U of 2.5 eV on Ir. These results are for that crystal, and the structure that is given is the one from which it began. The new cell is 1.4% smaller, and its gap on the k-mesh is 0.22 eV.", "The numbers that follow are only as calculated, and are too unsure to count as results. In PBEsol+U the least direct gap is only 0.22 eV, under our limit of 0.3 eV, below which the response to a field may not be converged.", "The k-mesh may be coarse for the vibrations. It wasn't refined further, since a small error in their forces would change the static permittivity by under 4%.", "Electronic permittivity ε∞, with the ions held: 9.63 along b, and from 9.22 to 13.64 in the plane of a and c, with a mean of 10.83. Well below the gap and above the vibrations, the mean gives a refractive index of 3.291, and the birefringence is 0.657. The least direct gap is only 0.22 eV in PBEsol+U, whose gaps are usually too narrow, so the electronic permittivity and the figures that grow with it may be too large. In our tests r²SCAN's ε∞ was 7% above measurement in GaAs, but 29% in Cu₂O, whose band edge has d states.", "Born charges in e, as means over directions: Sr +2.58, Zr +6.72, Ir +3.78 (principal values +1.44, +4.44 and +5.44), O1 −2.69 (principal values −4.90, −1.70 and −1.47), O2 −2.40 (principal values −4.08, −1.62 and −1.50), O3 −2.74 (principal values −5.08, −1.82 and −1.33).", "Static permittivity, with the ions free and the cell held: 25.9 along b, and from 22.0 to 29.8 in the plane of a and c, with a mean of 25.9. Of the 15.1 that the ions add to the mean permittivity, 1.85 comes from the vibration at 125 cm⁻¹ (kinetic energy 60% Sr and 27% Ir), 1.69 from that at 130 cm⁻¹ (59% Sr and 30% Ir) and 1.42 from that at 140 cm⁻¹ (66% Sr and 22% Ir). The lowest vibration that adds 0.1 or more is at 106 cm⁻¹ (76% Sr and 18% Zr), and adds 0.42. The polar vibrations' mean frequency, weighted by what each adds and taken over inverse squares, is 174 cm⁻¹.", "Optical vibrations at Γ, without the longitudinal shift, run from 73 to 805 cm⁻¹, and number 57. The lowest optical vibration's kinetic energy is 66% Sr and 34% O, and the highest one's 100% O. With the field that a long polar wave brings, the polar vibrations reach 683 cm⁻¹ at most, so the highest frequency is still the 805 of one that isn't polar.", "The crystal has no gap in r²SCAN, and a separate run found one of 1.07 eV in HSE06. That gap is without spin–orbit coupling, which could narrow or close it.", "The remaining notes are on the crystal's structure and ground state.", "Spin–orbit coupling takes the ground state's largest spin moment from 0.46 to 0.23 μB."]}, "run_times": {"this_property": ["PBEsol+U single point, 9 runs (20 atoms, spin-polarised): from 22 s (24 k-points, light settings) to 1.7 min (36 k-points) on 4 vCPUs (Intel Xeon), summing to 6.6 min.", "PBEsol+U single point, 2 runs (20 atoms, spin-polarised): 29 s (192 k-points) and 33 s (150 k-points) on 16 vCPUs.", "PBEsol+U search for the lowest filling of the orbitals, 2 runs (20 atoms, 12 k-points, spin-polarised, light settings): 24 s to 8.9 min each on 4 vCPUs (Intel Xeon).", "PBEsol+U relaxation (20 atoms, 150 k-points, spin-polarised, 7 steps): 53 s on 16 vCPUs (AMD EPYC).", "PBEsol+U single point with band energies, 4 runs (20 atoms, 150 k-points, spin-polarised): from 15 s (bands at 34 k-points) to 31 s (bands at 162 k-points) on 16 vCPUs, summing to 95 s.", "PBEsol+U DFPT Γ-point phonons, permittivity and Born charges with their ground state (20 atoms, 150 k-points, further k-points of its own for the field's response, spin-polarised): 8.6 min on 16 vCPUs (AMD EPYC).", "Together these used 4.3 vCPU-hours."]}}